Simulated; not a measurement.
{"formula": "GaPO4", "space_group": "P3_121", "property": "doping limits", "method": {"name": "r²SCAN supercells of the charged native defects, at one k-point, corrected for their size, and set against HSE06's band edges", "program": "VASP 6.6.1, with our DFT code for the band edges and the permittivity, and pydefect 0.10.1 for the correction", "known_error": "Where two crystals' limits differed by 0.75 eV or more, the one with the lower value had reached the higher measured carrier density in 26 of 26 p-type pairs, mostly against three oxides, and 36 of 47 n-type ones, and in wide gaps the limits can be too hopeful by 0.7 eV or more."}, "notes": ["The limits are from vacancies of Ga, P and O; the vacancy of a whole PO₄ ion; interstitial Ga, P and O; the antisites O on Ga, O on P, Ga on O, P on O, P on Ga and Ga on P. Net charges are in brackets, with any spin. With its electrons paired, each is taken at its usual charges, or, if it has none, at growing charges of both signs, up to one that is too great for it, and beyond 4 only as far as its ions' full charges lead. Unpaired electrons are tried where one of those states has a level for them. A listed state needn't be the defect's stable one anywhere in the gap, and at a high charge may include carriers that the host traps beside it. No molecular ion was calculated as an interstitial. The supercell has 72 atoms, and its images lie 9.8 Å apart. There, at one mean-value k-point, away from Γ, VASP relaxed 114 defect structures with PBEsol, and then, with r²SCAN, each defect's best at each charge that it held. A relaxation stops, often at its first step in the second functional, once it is predicted to gain under 4 meV more in the first or 8 meV in the second, and that gain is counted. One that runs out of steps may have up to 50 meV left. The size correction (after Kumagai and Oba) uses a static permittivity of 5.5 to 5.6 by axis.", "A limit is the Fermi level at which the first of these native defects costs nothing, and says nothing of whether a dopant dissolves or is shallow.", "Aligned by the mean electrostatic potential, HSE06's valence-band top lies 0.86 eV below r²SCAN's, and its conduction-band bottom 0.43 eV above r²SCAN's, whose gap is 5.39 eV with the supercell's settings. HSE06 can make a gap this wide too narrow, and both limits too hopeful. In our tests the limits were up to 0.7 eV too hopeful in main-group oxides and nitrides, and the gaps fell shortest in salts, while those of titanates and a tantalate were about right. The chemical potentials are bounded by the crystal's competing phases, calculated in our DFT code with r²SCAN at 0 K, and by O₂ at 1000 K and 1 bar, with free energies from CODATA and the NIST-JANAF tables. Any lower form of its own formula is ignored.", "The remaining notes are on the crystal's structure and ground state.", "The gap in r²SCAN is typically 20 to 30% too narrow, by our tests."], "values": {"host_band_gap_eV": 6.68, "p_type_limit_above_valence_band_eV": null, "n_type_limit_below_conduction_band_eV": null, "growth_for_these_limits": "the best for each doping"}, "structure": {"cell": {"a": 4.904, "c": 11.082}, "sites": [["Ga", "3a", 0.4561, 0, "1/3"], ["P", "3b", 0.4559, 0, "5/6"], ["O", "6c", 0.0886, 0.6808, 0.2746], ["O", "6c", 0.1343, 0.7259, 0.7951]], "relaxed_in": "r²SCAN", "starting_structure": "a measured one from the Crystallography Open Database"}, "ground_state": {"method": "r²SCAN", "program": "our DFT code", "energy_above_hull_meV_per_atom": 0, "magnetic_order": "none"}, "notes_on_the_results": {"notes": ["p-type limit: not settled, since the whole cell rearranged around one form of Ga on O (5+), which might pin first. The structures that did settle put it at 1.16 eV or more, counted from the valence-band top into the gap. With the Fermi level at that value, P on Ga (2+) costs nothing. This is with chemical potentials, counted from the elements at 0 K, of −3.58 eV for Ga, −5.90 eV for P and −1.10 eV for O, in equilibrium with O₂ gas at 1000 K and 1 bar and solid Ga₃O₃(PO₄) from the Materials Project.", "In that growth, with the Fermi level at the valence-band top, the formation energies, in the order in which the donors would pin it, are −2.33 eV for P on Ga (2+), −1.99 eV for the O vacancy (2+), −2.96 eV for the PO₄ vacancy (3+), −2.76 eV for interstitial Ga (3+), −2.46 eV for Ga on O (5+), −1.16 eV for Ga on O (3+), −1.48 eV for Ga on O (4+, spin 1/2), 0.01 eV for interstitial Ga (2+, spin 1/2), 0.40 eV for interstitial P (4+, spin 1/2), 1.31 eV for P on O (5+), 2.21 eV for P on O (4+, spin 1/2), 3.01 eV for interstitial P (5+), 1.99 eV for the PO₄ vacancy (2+, spin 1/2), 2.33 eV for Ga on O (2+, spin 1/2), 4.36 eV for P on O (3+), 5.34 eV for O on P (3+, spin 1), 2.27 eV for interstitial Ga (+), 2.49 eV for the O vacancy (+, spin 1/2), 5.10 eV for O on P (2+, spin 1/2), 5.70 eV for P on O (2+, spin 1/2), 6.19 eV for O on Ga (2+, spin 1/2), 4.83 eV for Ga on O (+), 6.66 eV for O on P (+), 6.78 eV for O on Ga (+, spin 1) and 7.95 eV for P on O (+). Where a defect costs more at a greater charge, by these energies it never takes that charge with the Fermi level in the gap. For a lower form of interstitial P (5+) and a lower form of P on O (5+) there is only a rough estimate from PBEsol, by which each would pin the Fermi level later. P on Ga (2+) has 4 O at 1.53 Å, where Ga had 4 O at 1.82 Å.", "n-type limit: not settled, since the whole cell rearranged around the Ga vacancy (3−), one form of interstitial O (2−), O on Ga (5−), Ga on O (3−) and P on O (4−), which might pin first. The structures that did settle put it at 0.08 eV or more, counted from the conduction-band bottom into the gap. With the Fermi level at that value, interstitial O (2−), P on O (3−) and Ga on P (2−) cost nothing. This is with chemical potentials, counted from the elements at 0 K, of −0.76 eV for Ga, −0.42 eV for P and −3.17 eV for O.", "In that growth, with the Fermi level at the conduction-band bottom, the formation energies, in the order in which the acceptors would pin it, are −0.17 eV for interstitial O (2−), −0.25 eV for P on O (3−), −0.17 eV for Ga on P (2−), 0.73 eV for Ga on P (4−), 0.44 eV for P on O (2−, spin 1/2), 0.90 eV for Ga on P (3−, spin 1/2), 0.41 eV for P on O (−), 1.97 eV for Ga on O (2−, spin 1/2), 2.12 eV for Ga on O (−), 2.21 eV for interstitial O (−, spin 1/2), 8.50 eV for O on P (3−), 3.32 eV for Ga on P (−, spin 1/2), 10.79 eV for O on P (2−, spin 1/2), 9.10 eV for O on Ga (−) and 14.06 eV for O on P (−). Where a defect costs more at a greater charge, by these energies it never takes that charge with the Fermi level in the gap. For the P vacancy (5−), a lower form of O on Ga (−), O on Ga (3−), O on Ga (2−), O on P (5−), O on P (7−), O on P (4−) and a lower form of Ga on O (−) there is only a rough estimate from PBEsol, by which each would pin the Fermi level later. Interstitial O (2−) has 2 Ga at 1.82 to 1.85 Å, and one O atom has moved 1.0 Å away from it.", "O on Ga (3+), P on O (7+) and P on O (6+) are left out, since each doesn't hold that charge here, and takes electrons from the valence band or from distant atoms. Whether a defect holds a charge was tested only in PBEsol or r²SCAN, so a state that is left out might be held with the Fermi level between r²SCAN's band edge and HSE06's."]}, "run_times": {"this_property": ["Our DFT code, r²SCAN single point (18 atoms, 50 k-points): 16 s on 4 vCPUs (Intel Xeon).", "Our DFT code, HSE06 single point with band energies (18 atoms, 36 k-points, bands at 1 k-point): 44 s on 16 vCPUs (AMD EPYC).", "Our DFT code, r²SCAN single point with band energies (18 atoms, 108 k-points, bands at 4 k-points): 16 s on 4 vCPUs (AMD EPYC).", "Our DFT code, r²SCAN DFPT Γ-point phonons, permittivity and Born charges with their ground state (18 atoms, 50 k-points, further k-points of its own for the field's response): 2.3 min on 4 vCPUs (Intel Xeon Platinum 8259CL).", "pydefect, finite-size charge corrections, 158 runs: 2 to 4 s each on 4 vCPUs, summing to 6.0 min.", "Our DFT code, r²SCAN DFPT permittivity and Born charges with their ground state (18 atoms, 50 k-points, further k-points of its own for the field's response): 11 s on 16 vCPUs (AMD EPYC).", "Our DFT code, RPA@r²SCAN dielectric matrix at one q-point with its ground state (18 atoms, 4 k-points, 963 empty bands, 150 eV screening cutoff): 18 s on 16 vCPUs (AMD EPYC).", "Our DFT code, DD-RSH-CAM single point (18 atoms, 36 k-points): 37 s on 16 vCPUs (AMD EPYC).", "Our DFT code, DD-RSH-CAM's screened stand-in single point with band energies (18 atoms, 36 k-points, bands at 1 k-point): 51 s on 16 vCPUs (AMD EPYC).", "Its runs, timed or not, include those on the perfect crystal, and any on an element, but not those behind its hull of competing phases."]}}